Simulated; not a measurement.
{"formula": "CaLaAg2", "space_group": "P4/mmm", "property": "relaxed structure and formation energy", "method": {"name": "r²SCAN", "program": "dft", "known_error": "On alloys and other crystals with few anions or none in our tests, it missed measured formation enthalpies by 0.05 eV per atom and volumes by 1.5% on average. Its competing phases and elements may have used any of our builds. Put on one zero, their energies agreed within 0.13 meV per atom in nine of ten, but about one magnetic run in fifty ended in another state."}, "notes": ["A learned potential took the relaxation's first steps, and DFT finished it. No distortion of lower symmetry was looked for, except any that an order of spins or orbitals brings, so the crystal may be unstable against one.", "The hull is built from a list of measured and predicted phases of these elements, in the same method. Most of those were relaxed by a learned potential and then loosely by DFT, which in a few left the potential's cell as it was.", "In our tests the cohesive energies of 22 transition metals missed by 0.4 eV per atom on average, and a compound carries its elements' errors in proportion.", "The states at the Fermi level are averaged over about 0.1 eV.", "The formation energy is relative to fcc Ca, double hcp La and fcc Ag."], "structure": {"cell": {"a": 5.387, "c": 3.627}, "sites": [["Ca", "1a", 0, 0, 0], ["La", "1c", 0.5, 0.5, 0], ["Ag", "2e", 0, 0.5, 0.5]], "relaxed_in": "r²SCAN", "before_relaxation": {"source": "a calculated one from the Alexandria database", "space_group": "P4/mmm", "cell": {"a": 5.38, "c": 3.7}, "sites": [["Ca", "1a", 0, 0, 0], ["La", "1c", 0.5, 0.5, 0], ["Ag", "2e", 0, 0.5, 0.5]]}}, "values": {"formation_energy_eV_per_atom": -0.274, "energy_above_hull_meV_per_atom": 28, "cohesive_energy_eV_per_atom": 3.21, "band_gap_eV": 0.0, "states_at_fermi_level_per_eV_per_atom": 0.83, "unenhanced_sommerfeld_coefficient_mJ_per_K2_per_mol_of_atoms": 1.95, "density_g_per_cm3": 6.23, "volume_Å3_per_atom": 26.31, "magnetic_order": "none", "dimensions_of_bonding": 3, "is_polar": false, "nearest_neighbours_Å": {"Ca–Ag": 3.25, "La–Ag": 3.25}, "neighbours": {"Ca": "8 Ag at 3.25 Å, 2 Ca at 3.63 Å and 4 La at 3.81 Å", "La": "8 Ag at 3.25 Å, 2 La at 3.63 Å and 4 Ca at 3.81 Å", "Ag": "4 Ca at 3.25 Å, 4 La at 3.25 Å and 2 Ag at 3.63 Å"}, "lowest_mixture_of_other_formulas": [{"formula": "CaAg", "space_group": "Pnma", "share_of_atoms": 0.5, "formation_energy_eV_per_atom": -0.308, "structure_is_by_analogy": true}, {"formula": "LaAg", "space_group": "Pnma", "share_of_atoms": 0.5, "formation_energy_eV_per_atom": -0.268, "structure_is_by_analogy": true}], "energy_above_that_mixture_meV_per_atom": 14}, "notes_on_the_results": {"notes": ["The crystal lies 28 meV per atom above another structure of this formula, one from the Materials Project in space group Fm-3m. That structure has a formation energy of −0.302 eV per atom and 26.4 Å³ per atom, and is listed with 4 atoms in its primitive cell. On its own mesh of k-points, that structure's gap is zero in r²SCAN.", "The CaAg in the mixture lies 2 meV per atom below a measured form, which is in space group Cmcm (COD 1509163).", "No lower state came from starting with parallel or opposed spins."]}, "run_times": {"relaxation_and_ground_state": ["The learned potential PET-MAD, first guess at the structure, which DFT may not use (4 atoms): 14 s on 4 vCPUs (AMD EPYC).", "r²SCAN single point, 11 runs: from 6 s (4 atoms, 300 k-points, light settings) to 28 s (8 atoms, 160 k-points, spin-polarised, light settings) on 4 vCPUs (Intel Xeon), summing to 2.3 min.", "r²SCAN relaxation (4 atoms, 350 k-points, 5 steps): 11 s on 4 vCPUs (Intel Xeon).", "r²SCAN relaxation (4 atoms, 1,944 k-points, 5 steps): 19 s on 16 vCPUs (Intel Xeon).", "r²SCAN single point with band energies (4 atoms, 400 k-points, bands at 213 k-points): 10 s on 4 vCPUs (Intel Xeon).", "Together these used 17 vCPU-minutes."]}}